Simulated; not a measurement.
{"formula": "Hf3NiZn2Al3", "space_group": "P-62m", "property": "electric field gradients and quadrupole couplings", "method": {"name": "r²SCAN", "program": "our DFT code", "known_error": "In our tests on 74 crystals, 83 quadrupole couplings of various elements lay typically 10% from the measured ones, and within 25% four times in five, though small ones can be far off."}, "notes": ["The gradients are for atoms at rest. Vzz is the tensor's principal value of largest size. A coupling is the size of eQVzz/h, for the isotope's tabulated quadrupole moment Q (Stone, IAEA, INDC(NDS)-0833, 2021).", "Spin–orbit coupling is left out, which can move the gradients at and beside Hf. In our tests it moved some heavy elements' by next to nothing, and Bi's in Bi₂Se₃ by over half.", "The gradient at Ni is less sure than the known error says. In our repeats of gradients over 0.3 × 10²¹ V/m² that passed our other checks, our DFT code's and VASP's sizes differed by over a quarter at 17 of 48 sites of Ni and 12 of 44 of Ir, against 4% of all others."], "caution": "Some of these results are doubtful; see the notes after them.", "structure": {"cell": {"a": 6.527, "c": 3.969}, "sites": [["Hf", "3f", 0.4092, 0, 0], ["Ni", "1a", 0, 0, 0], ["Zn", "2d", "1/3", "2/3", 0.5], ["Al", "3g", 0.7603, 0, 0.5]], "relaxed_in": "r²SCAN", "starting_structure": "a guess, made by putting other elements into another crystal's structure, and relaxing or resizing it with learned potentials"}, "values": {"sites": {"Hf": {"Vzz_1e21_V_per_m2": -14.1, "asymmetry": 0.03, "isotope": "177Hf", "quadrupole_coupling_size_MHz": 1151, "highest_NQR_line_MHz": 247}, "Ni": {"Vzz_1e21_V_per_m2": -1.85, "asymmetry": 0.0, "isotope": "61Ni", "quadrupole_coupling_size_MHz": 7.25, "highest_NQR_line_MHz": 3.63}, "Zn": {"Vzz_1e21_V_per_m2": -4.06, "asymmetry": 0.0, "isotope": "67Zn", "quadrupole_coupling_size_MHz": 12.0, "highest_NQR_line_MHz": 3.59}, "Al": {"Vzz_1e21_V_per_m2": 0.57, "asymmetry": 0.92, "Vzz_axis": "at right angles to c", "isotope": "27Al", "quadrupole_coupling_size_MHz": 2.03, "highest_NQR_line_MHz": 0.544}}}, "ground_state": {"method": "r²SCAN", "program": "our DFT code", "energy_above_hull_meV_per_atom": 0, "magnetic_order": "none"}, "notes_on_the_results": {"notes": ["By Löwdin's projections, Al's p orbital along the axis of Vzz holds 0.86 electrons, and the two across it 0.96 each on average. These counts move charge from anions to cations, so they compare only between sites with like neighbours, and to about 0.03 electron. In our tests an imbalance of under 0.2 electron followed the gradient poorly.", "At Hf, Ni and Zn, a coarser mesh of k-points may change the gradient by up to a quarter, or by 0.04 × 10²¹ V/m² where it is small.", "Where the asymmetry is near 1, Vzz's sign and axis say little."]}, "run_times": {"this_property": ["Our DFT code, r²SCAN single point with electric field gradients (9 atoms, 3,549 k-points): 23 s on 16 vCPUs (AMD EPYC).", "Our DFT code, r²SCAN single point with electric field gradients (9 atoms, 1,600 k-points): 44 s on 4 vCPUs (AMD EPYC).", "Our DFT code, r²SCAN single point (9 atoms, 832 k-points): 33 s on 4 vCPUs (AMD EPYC).", "Together these used 11 vCPU-minutes."]}}